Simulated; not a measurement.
{"formula": "GaAlO3", "space_group": "Pna2_1", "property": "point defect", "of": {"defect": "interstitial Ga"}, "method": {"name": "HSE06 supercell at one k-point, with the atoms held where r²SCAN left them after a search in PBEsol, and corrected for its size", "program": "VASP 6.6.1, with our DFT code for the band gap and the permittivities, and pydefect 0.10.1 for the correction"}, "notes": ["Charges from +3 to +1 were calculated, in a supercell of 80 atoms whose images lie 9.8 Å apart. There, at one mean-value k-point, away from Γ, VASP relaxed eight defect structures with PBEsol, and then, with r²SCAN, the best at each charge that the defect held. A relaxation stops, often at its first step in the second functional, once it is predicted to gain under 4 meV more in the first or 8 meV in the second, and that gain is counted. One that runs out of steps may have up to 50 meV left. The size correction (after Kumagai and Oba) uses a static permittivity of 13.6 to 15.5 by axis.", "Only its likeliest places were calculated, so a lower one may have been missed. Only the nearest neighbours are listed, so longer bonds may be left out.", "The remaining notes are on the crystal's structure and ground state.", "The gap in r²SCAN is typically 20 to 30% too narrow, by our tests."], "caution": "Some of these results are doubtful; see the notes after them.", "structure": {"cell": {"a": 4.94, "b": 8.513, "c": 9.063}, "sites": [["Ga", "4a", 0.1811, 0.1495, 0], ["Ga", "4a", 0.1848, 0.8421, 0.1862], ["Al", "4a", 0.1787, 0.4659, 0.2016], ["Al", "4a", 0.1888, 0.1576, 0.4093], ["O", "4a", 0.0175, 0.6793, 0.0592], ["O", "4a", 0.0301, 0.3359, 0.0597], ["O", "4a", 0.0372, 0.0126, 0.5605], ["O", "4a", 0.1491, 0.8308, 0.8223], ["O", "4a", 0.1511, 0.5073, 0.7909], ["O", "4a", 0.1685, 0.155, 0.7954]], "relaxed_in": "r²SCAN", "starting_structure": "a calculated one from the Materials Project"}, "values": {"host_band_gap_eV": 5.28, "stable_charges": null, "transition_levels": [{"charges": "+3/+1", "above_valence_band_eV": null, "below_conduction_band_eV": null}, {"charges": "+1/0", "above_valence_band_eV": null, "below_conduction_band_eV": null}]}, "ground_state": {"method": "r²SCAN", "program": "our DFT code", "energy_above_hull_meV_per_atom": 30, "magnetic_order": "none"}, "notes_on_the_results": {"notes": ["VASP then ran HSE06 on three of the defect's structures and on the perfect cell, with the atoms held. Those are the states that were stable in r²SCAN or might become so, and the hybrid hasn't tested any other charge. The valence-band top is the perfect cell's highest level, moved by r²SCAN's step from its k-point to the true top, and the gap of 5.3 eV is HSE06's by our DFT code.", "As the Fermi level rises through the gap, the defect's charge seems to go from +3 to +1, then 0. (+3/+1) isn't settled: at a charge of +2, the study in r²SCAN, with self-interaction taken out, traps its electron, and the hybrid binds it less than that study does, and by under 0.6 eV if at all, on a structure from that study. Whatever that state's energy, the charges +3 and +1 cross 4.88 eV above the valence-band top and 0.40 eV below the conduction-band bottom. The charge of +1 may not be stable at all, since the state at a charge of +2 may lie lower. (+1/0) is shallow: no supercell had that charge, and a hydrogen-like model with a calculated band mass of 0.35 free-electron masses binds it by roughly 0.023 eV. No negative state was found to be stable in the gap.", "Counting from the valence-band top, the study from r²SCAN's energies, in the same gap, has (+3/+2) at 4.77 eV; (+2/+1) unsettled at 4.98 eV; (+1/0) shallow, about 0.023 eV from the conduction-band bottom by a hydrogen-like model. That study's energy at a charge of +2 isn't plain r²SCAN's, whose self-interaction tends to spread a carrier. The trapped electron's energy is taken from its orbital, as calculated in the same structure without that carrier. Not all of that study's levels are settled.", "At a charge of +3, it has 6 O at 1.90 to 2.06 Å, and one Ga atom has moved 1.5 Å away from it. At a charge of +1, it has 3 O at 1.83 to 1.91 Å and 1 Ga at 2.18 Å, and one O atom has moved 0.8 Å off its site.", "With self-interaction taken out, the study in r²SCAN traps an electron 0.51 eV from the conduction-band bottom, at a charge of +2. Methods can differ by half an eV or more on such a carrier, even on one structure.", "No run was made at a charge of 0, so a deeper state there isn't ruled out. No run was made at a negative charge, since the search stops where PBEsol shows no level of the defect's own for more electrons, so such a state isn't ruled out.", "These further numbers aren't settled. A state at a charge of +2 isn't counted, since a carrier is bound less than in r²SCAN with its self-interaction taken out. If it is counted, then by HSE06's own states, at +3, +2 and +1, (+3/+2) lies 0.16 eV inside the conduction band.", "HSE06 often makes so wide a gap too narrow, by a few tenths of an eV or, in the widest, by over 2 eV, so levels may lie further from one edge or both than is given, and one just inside the true gap may be missed.", "Another form of this crystal is 3 meV per atom lower, so this one may be unstable to a distortion that this supercell can't hold."], "on_the_method": {"known_error": "This sort of defect wasn't checked systematically, but donors' levels deeper than 0.1 eV were 0.3 eV from measured ones on average, and anion vacancies' 0.5 eV."}}, "run_times": {"this_property": ["Our DFT code, r²SCAN single point (40 atoms, 24 k-points): 20 s on 4 vCPUs (AMD EPYC).", "Our DFT code, HSE06 single point with band energies (40 atoms, 16 k-points, bands at 1 k-point): 2.2 min on 16 vCPUs (AMD EPYC).", "Our DFT code, r²SCAN single point with band energies (40 atoms, 54 k-points, bands at 4 k-points): 14 s on 16 vCPUs (AMD EPYC).", "Our DFT code, r²SCAN DFPT Γ-point phonons, permittivity and Born charges with their ground state (40 atoms, 24 k-points, further k-points of its own for the field's response): 2.5 min on 16 vCPUs (AMD EPYC).", "pydefect, finite-size charge corrections, 18 runs: 2 to 4 s each on 4 vCPUs (AMD EPYC), summing to 46 s.", "Its runs, timed or not, include those on the perfect crystal, and the semilocal search for the defect's structures."]}}